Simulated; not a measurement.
{"formula": "CrPt12Ga3", "space_group": "P4/mmm", "property": "relaxed structure and formation energy", "method": {"name": "r²SCAN", "program": "our DFT code", "known_error": "On magnetic metals in our tests, it missed measured formation enthalpies by 0.08 eV per atom and volumes by 2% on average. Its competing phases and elements may have used any of our builds. Put on one zero, their energies agreed within 0.13 meV per atom in nine of ten, but about one magnetic run in fifty ended in another state."}, "notes": ["A learned potential took the relaxation's first steps, and DFT finished it. No distortion of lower symmetry was looked for, except any that an order of spins or orbitals brings, so the crystal may be unstable against one.", "The values with spin–orbit coupling rest on a further run, with no atom moved and the spins started along c. All the others leave it out. In our tests on six compounds, our DFT code and VASP differed by 0.01 eV per atom on average in the coupling's effect on the formation energy.", "The hull is built from a list of measured and predicted phases of these elements, in the same method. Most of those were relaxed by a learned potential and then loosely by DFT, which in a few left the potential's cell as it was.", "In our tests the cohesive energies of 22 transition metals missed by 0.4 eV per atom on average, and a compound carries its elements' errors in proportion.", "The states at the Fermi level are averaged over about 0.1 eV.", "A label such as Pt1 counts that element's sites, in the structure's order.", "The formation energy is relative to antiferromagnetic bcc Cr, fcc Pt and α-Ga.", "Our list of phases has no other structure of this formula, so none was compared.", "r²SCAN puts the magnetic metals Cr, Fe and Co too low in energy beside many of their compounds, so one that has been made can seem unstable, most of all where that element is among its competing phases. In our tests, the formation energies of CoSb, Co₂P, Zr₂Co, HfCo₂, FeGe, FeSi and Cr₃Si lay about 0.1 to 0.2 eV per atom above measured ones, but those of Pt's alloys with Cr or Fe (CrPt₃, FePt, FePt₃ and Fe₃Pt) lay about as far below.", "r²SCAN can give a metal moments that are too large, or that the real one lacks, and can choose the wrong order."], "caution": "Some of these results are doubtful; see the notes after them.", "structure": {"cell": {"a": 3.909, "c": 15.602}, "sites": [["Cr", "1a", 0, 0, 0], ["Pt", "1c", 0.5, 0.5, 0], ["Pt", "1d", 0.5, 0.5, 0.5], ["Pt", "2h", 0.5, 0.5, 0.2492], ["Pt", "4i", 0, 0.5, 0.124], ["Pt", "4i", 0, 0.5, 0.3747], ["Ga", "1b", 0, 0, 0.5], ["Ga", "2g", 0, 0, 0.2519]], "relaxed_in": "r²SCAN", "before_relaxation": {"source": "a calculated one from the Alexandria database", "space_group": "P4/mmm", "cell": {"a": 3.943, "c": 15.713}, "sites": [["Cr", "1a", 0, 0, 0], ["Pt", "1c", 0.5, 0.5, 0], ["Pt", "1d", 0.5, 0.5, 0.5], ["Pt", "2h", 0.5, 0.5, 0.2483], ["Pt", "4i", 0, 0.5, 0.1225], ["Pt", "4i", 0, 0.5, 0.3744], ["Ga", "1b", 0, 0, 0.5], ["Ga", "2g", 0, 0, 0.2518]]}}, "values": {"formation_energy_eV_per_atom": -0.424, "energy_above_hull_meV_per_atom": 19, "cohesive_energy_eV_per_atom": 5.44, "band_gap_eV": 0.0, "states_at_fermi_level_per_eV_per_atom": 0.9, "unenhanced_sommerfeld_coefficient_mJ_per_K2_per_mol_of_atoms": 2.13, "density_g_per_cm3": 18.12, "volume_Å3_per_atom": 14.9, "magnetic_order": "antiferromagnetic", "kind_of_order_is_decided_in_this_method": false, "net_moment_μB_per_formula_unit": 0.0, "formation_energy_with_spin_orbit_eV_per_atom": -0.399, "band_gap_with_spin_orbit_eV": 0.0, "states_at_fermi_level_with_spin_orbit_per_eV_per_atom": 0.85, "dimensions_of_bonding": 3, "is_polar": false, "nearest_neighbours_Å": {"Pt–Ga": 2.74, "Cr–Pt": 2.75, "Pt–Pt": 2.75}, "neighbours": {"Cr": "12 Pt (8 at 2.75 and 4 at 2.76 Å) [cuboctahedron]", "Pt1": "8 Pt at 2.75 Å and 4 Cr at 2.76 Å [cuboctahedron]", "Pt2, Pt3 and Pt5": "4 Ga at 2.74 to 2.76 Å and 8 Pt at 2.76 to 2.77 Å [cuboctahedron]", "Pt4": "2 Cr at 2.75 Å, 8 Pt (2 at 2.75 and 6 at 2.76 Å) and 2 Ga at 2.79 Å [cuboctahedron]", "Ga1 and Ga2": "12 Pt at 2.74 to 2.79 Å [cuboctahedron]"}, "shortest_distances_of_other_pairs_Å": {"Ga–Ga": 3.87, "Cr–Cr": 3.91, "Cr–Ga": 3.93}, "lowest_mixture_of_other_formulas": [{"formula": "Pt3Ga", "space_group": "P4/mbm", "share_of_atoms": 0.75, "formation_energy_eV_per_atom": -0.48, "structure_is_from": "the Materials Project"}, {"formula": "CrPt3", "space_group": "Pm-3m", "share_of_atoms": 0.25, "formation_energy_eV_per_atom": -0.334, "structure_is_from": "the Materials Project"}], "energy_above_that_mixture_meV_per_atom": 19}, "notes_on_the_results": {"notes": ["The magnetic order is undecided, since the lowest states are too close to rank with confidence."]}, "run_times": {"relaxation_and_ground_state": ["The learned potential PET-OMat, first guess at the structure, which DFT may not use (16 atoms): 10 s on 4 vCPUs (AMD EPYC).", "Our DFT code, r²SCAN single point, 3 runs (16 atoms, spin-polarised): from 27 s (32 k-points) to 57 s (200 k-points, light settings) on 4 vCPUs (Intel Xeon), summing to 2.2 min.", "Our DFT code, r²SCAN single point, 11 runs (spin-polarised): from 9 s (16 atoms, 243 k-points, light settings) to 90 s (64 atoms, 64 k-points, light settings) on 16 vCPUs, summing to 7.5 min.", "Our DFT code, r²SCAN relaxation (16 atoms, 196 k-points, spin-polarised, 5 steps): 44 s on 16 vCPUs (Intel Xeon).", "Our DFT code, r²SCAN single point with band energies (32 atoms, 576 k-points, bands at 77 k-points, spin-polarised): 1.8 min on 16 vCPUs (AMD EPYC).", "Our DFT code, r²SCAN single point with density of states (32 atoms, 64 k-points, 512-point k-mesh for the density of states, spin-polarised): 88 s on 16 vCPUs (Intel Xeon).", "Our DFT code, r²SCAN+SOC single point with density of states (32 atoms, 64 k-points, 512-point k-mesh for the density of states): 9.1 min on 16 vCPUs (Intel Xeon).", "Together these used 5.6 vCPU-hours."]}}